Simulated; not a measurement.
{"formula": "ErOsB4", "space_group": "Pbam", "property": "Bader charges", "method": {"name": "r²SCAN, with Bader's analysis of the density", "program": "our DFT code", "known_error": "In our tests on ten compounds of lanthanides with 4f in the core, our DFT code's charge on the lanthanide was 0.03 to 0.08 e higher than VASP's, and no other element's differed by more."}, "notes": ["A Bader charge is not an oxidation state: in a salt it's usually smaller, and in an alloy it also counts how the atoms share the space.", "Our own script averages the atoms' charges, and gives any maximum of the density on a bond between two like atoms of a non-metal or metalloid to those atoms.", "Electrons between the atoms, as in an electride, count as an atom's unless the density has a maximum there.", "The values leave out spin–orbit coupling.", "The remaining notes are on the crystal's structure and ground state.", "Er is calculated as trivalent, with its 4f electrons held in the core, so their moment and levels are left out. Its PAW file is pslibrary's, regenerated with an added f projector that was set by agreement with VASP.", "The ground state's values with spin–orbit coupling are our DFT code's without it, plus the changes that VASP finds in r²SCAN, since our DFT code can't add it with our PAW files that hold 4f electrons in the core."], "values": {"mean_charges_e": {"Er": 1.75, "Os": -0.08, "B": -0.42}, "mean_basin_volumes_Å3": {"Er": 12.7, "Os": 15.2, "B": 8.1}}, "structure": {"cell": {"a": 5.925, "b": 11.461, "c": 3.547}, "sites": [["Er", "4g", 0.1284, 0.1501, 0], ["Os", "4g", 0.1416, 0.4063, 0], ["B", "4h", 0.0246, 0.6917, 0.5], ["B", "4h", 0.1127, 0.547, 0.5], ["B", "4h", 0.136, 0.9702, 0.5], ["B", "4h", 0.2099, 0.8142, 0.5]], "relaxed_in": "r²SCAN", "starting_structure": "a calculated one from the Materials Project"}, "ground_state": {"method": "r²SCAN", "program": "our DFT code", "energy_above_hull_meV_per_atom": 0, "magnetic_order_without_4f_moments": "none"}, "run_times": {"this_property": ["Our DFT code, r²SCAN single point with Bader charges (24 atoms, 360 k-points): 33 s on 16 vCPUs (AMD EPYC)."]}}